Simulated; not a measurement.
{"formula": "NbPt6Sn", "space_group": "P4/mmm", "property": "electric field gradients and quadrupole couplings", "method": {"name": "r²SCAN", "program": "dft", "known_error": "These runs use's own PAW data, which differ from the ground state's."}, "notes": ["The gradients are for atoms at rest. Vzz is the tensor's principal value of largest size. A coupling is the size of eQVzz/h, for the isotope's tabulated quadrupole moment Q (Stone, IAEA, INDC(NDS)-0833, 2021). A site's number counts its element's sites in the structure's order.", "Spin–orbit coupling is left out, which can move the gradients at and beside Pt and Sn. In our tests it moved some heavy elements' by next to nothing, and Bi's in Bi₂Se₃ by over half."], "caution": "Some of these results are doubtful; see the notes after them.", "structure": {"cell": {"a": 3.993, "c": 8.05}, "sites": [["Nb", "1a", 0, 0, 0], ["Pt", "1c", 0.5, 0.5, 0], ["Pt", "1d", 0.5, 0.5, 0.5], ["Pt", "4i", 0, 0.5, 0.2383], ["Sn", "1b", 0, 0, 0.5]], "relaxed_in": "r²SCAN", "starting_structure": "a calculated one from the Alexandria database"}, "values": {"sites": {"Nb": {"Vzz_1e21_V_per_m2": -0.08, "asymmetry": 0.0, "isotope": "93Nb", "quadrupole_coupling_size_MHz": 0.625, "highest_NQR_line_MHz": 0.104}, "Pt1": {"Vzz_1e21_V_per_m2": -9.28, "asymmetry": 0.0, "Vzz_axis": "along c"}, "Pt2": {"Vzz_1e21_V_per_m2": -16.2, "asymmetry": 0.0, "Vzz_axis": "along c"}, "Pt3": {"Vzz_1e21_V_per_m2": -12.2, "asymmetry": 0.05, "Vzz_axis": "at right angles to c"}, "Sn": {"Vzz_1e21_V_per_m2": 1.66, "asymmetry": 0.0}}}, "ground_state": {"method": "r²SCAN", "program": "dft", "energy_above_hull_meV_per_atom": 35, "magnetic_order": "none"}, "notes_on_the_results": {"notes": ["By Löwdin's projections in the DFT code, Pt1's d orbitals hold 8.94 electrons, and dxy + dx²−y² − (dxz + dyz)/2 − dz² is −0.08, with z along the axis of Vzz; Pt2's d orbitals hold 9.10 electrons, and dxy + dx²−y² − (dxz + dyz)/2 − dz² is −0.03, with z along the axis of Vzz; Pt3's d orbitals hold 9.00 electrons, and dxy + dx²−y² − (dxz + dyz)/2 − dz² is −0.04, with z along the axis of Vzz. These counts move charge from anions to cations, so they compare only between sites with like neighbours, and to about 0.03 electron. A positive imbalance makes Vzz more positive, but uneven p orbitals, which aren't counted, often outweigh it.", "The gradient at Pt1, Pt2 and Pt3 is what is left of large parts that cancel.", "At Nb and Sn, a coarser mesh of k-points may change the gradient by up to a quarter, or by 0.04 × 10²¹ V/m² where it is small.", "We haven't compared a gradient at Pt1, Pt2 and Pt3 with measurement, so the known error doesn't cover it."]}, "run_times": {"this_property": ["r²SCAN single point with electric field gradients (8 atoms, 3,072 k-points): 67 s on 4 vCPUs (Intel Xeon).", "r²SCAN single point with electric field gradients on a coarser k-mesh as a check (8 atoms, 1,440 k-points): 27 s on 4 vCPUs (Intel Xeon).", "r²SCAN single point (8 atoms, 648 k-points): 19 s on 4 vCPUs (AMD EPYC).", "Together these used 7.5 vCPU-minutes."]}}